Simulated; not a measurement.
{"formula": "AgPuCl4", "space_group": "C2/m", "property": "band gap", "method": {"name": "HSE06, without phonons or spin–orbit coupling", "program": "dft", "known_error": "We have no test on such magnets, and in our tests on four magnetic dioxides of actinides HSE06 missed the measured gap by 0.3 eV on average."}, "notes": ["Whether the gap is direct is judged in the zone of the magnetic cell, which is twice as large as the crystal's primitive cell and folds its bands.", "Spin–orbit coupling, which is left out, splits a partly filled f shell, and may change this gap markedly.", "The remaining notes are on the crystal's structure and ground state.", "A partly filled 5f shell has several states in r²SCAN, and a calculation can end in one that is up to 0.1 eV per atom above the lowest, with another gap and another ranking of the magnetic orders.", "r²SCAN puts the filled 5f levels of plutonium too high and the empty ones too low, so the real gap may be much wider than r²SCAN's, as it was by 1.5 to 2 eV in our tests of three dioxides.", "r²SCAN+rVV10 can choose the wrong magnetic order, or give one to a crystal that really has none."], "caution": "The crystal's structure or ground state is in some doubt; see the notes after the results.", "structure": {"cell": {"a": 11.796, "b": 4.189, "c": 6.644, "beta": 100.2}, "sites": [["Ag", "2a", 0, 0, 0], ["Pu", "2d", 0, 0.5, 0.5], ["Cl", "4i", 0.1312, 0, 0.3988], ["Cl", "4i", 0.3773, 0, 0.1203]], "relaxed_in": "r²SCAN+rVV10", "starting_structure": "a calculated one from the Alexandria database"}, "values": {"band_gap_eV": 3.24, "gap_type": "indirect, but nearly direct", "least_direct_gap_eV": 3.26, "band_gap_with_spin_orbit_eV": null}, "ground_state": {"method": "r²SCAN+rVV10", "program": "dft", "energy_above_hull_meV_per_atom": 86, "band_gap_eV": 1.1, "band_gap_with_spin_orbit_eV": 0.89, "magnetic_order": "antiferromagnetic"}, "notes_on_the_results": {"notes": ["HSE06 with spin–orbit coupling isn't set up here for magnets. The change that the coupling makes in r²SCAN+rVV10 would leave a gap of 3.03 eV, but what it does to this partly filled shell there needn't hold in HSE06.", "The remaining notes are on the crystal's structure and ground state.", "The ground state's moments on plutonium are the spins alone, without the orbital moments that spin–orbit coupling brings. The real moments on plutonium, and their order, may be quite different, or they may vanish."]}, "run_times": {"this_property": ["HSE06 single point with band energies, 2 runs (12 atoms, 36 k-points, bands at 8 k-points, spin-polarised): 11 to 14 min each on 16 vCPUs (Intel Xeon).", "PBEsol+U single point, 2 runs (12 atoms, 8 k-points, spin-polarised): 13 to 25 s each on 4 vCPUs (Intel Xeon).", "PBEsol+U search for the lowest filling of the orbitals (12 atoms, 8 k-points, spin-polarised, light settings): 39 s on 4 vCPUs (Intel Xeon).", "Together these used 6.6 vCPU-hours."]}}